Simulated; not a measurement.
{"formula": "Sc2SnTe", "space_group": "I4_1/amd", "property": "Bader charges", "method": {"name": "r²SCAN+rVV10, with Bader's analysis of the density", "program": "our DFT code", "known_error": "In our tests on over 100 crystals, our DFT code's and VASP's mean charges of an element differed by 0.01 e in the median, and by about 0.3 e at most, in perchlorates, where our DFT code's match a calculation with all the electrons."}, "notes": ["A Bader charge is not an oxidation state: in a salt it's usually smaller, and in an alloy it also counts how the atoms share the space.", "Our own script averages the atoms' charges, and gives any maximum of the density on a bond between two like atoms of a non-metal or metalloid to those atoms.", "Electrons between the atoms, as in an electride, count as an atom's unless the density has a maximum there.", "The values leave out spin–orbit coupling."], "structure": {"origin_choice": 2, "cell": {"a": 5.866, "c": 11.772}, "sites": [["Sc", "8e", 0, 0.25, 0.1204], ["Sn", "4a", 0, 0.75, 0.125], ["Te", "4b", 0, 0.25, 0.375]], "relaxed_in": "r²SCAN+rVV10", "starting_structure": "a calculated one from the Alexandria database"}, "values": {"mean_charges_e": {"Sc": 1.53, "Sn": -1.69, "Te": -1.38}, "mean_basin_volumes_Å3": {"Sc": 12.6, "Sn": 38.4, "Te": 37.7}}, "ground_state": {"method": "r²SCAN+rVV10", "program": "our DFT code", "energy_above_hull_meV_per_atom": 36, "magnetic_order": "none"}, "run_times": {"this_property": ["Our DFT code, r²SCAN+rVV10 single point with Bader charges (8 atoms, 432 k-points): 21 s on 4 vCPUs (AMD EPYC)."]}}